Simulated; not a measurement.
{"formula": "UVB4", "space_group": "Pbam", "property": "relaxed structure and formation energy", "method": {"name": "r²SCAN", "program": "dft", "known_error": "On compounds of Pa to Cm in our tests, with or without rVV10, it missed over 50 measured formation enthalpies by 0.07 to 0.08 eV per atom and 147 volumes by 2.2% on average."}, "notes": ["A learned potential took the relaxation's first steps, and DFT finished it. No distortion of lower symmetry was looked for, except any that an order of spins or orbitals brings, so the crystal may be unstable against one.", "The values with spin–orbit coupling rest on a further run, with no atom moved and the spins started along c. All the others leave it out. With Pa to Cm we haven't tested the coupling's effect on the formation energy, which can differ much between functionals.", "The hull is built from a list of measured and predicted phases of these elements, in the same method. Most of those were relaxed by a learned potential and then loosely by DFT, which in a few left the potential's cell as it was.", "In our tests the cohesive energies of 22 transition metals missed by 0.4 eV per atom on average, and a compound carries its elements' errors in proportion.", "In our tests the cohesive energies of Th to Cm missed by up to 1 eV per atom.", "The states at the Fermi level are averaged over about 0.1 eV.", "A label such as B1 counts that element's sites, in the structure's order.", "A real form can lie above another if it is made at high pressure or temperature. DFT can also misrank two forms, as r²SCAN puts rutile above anatase, and hcp Co above bcc.", "A partly filled 5f shell has several states in r²SCAN, and a calculation can end in one that is up to 0.1 eV per atom above the lowest, with another gap and another ranking of the magnetic orders. In our tests, r²SCAN's volumes for metals with moments on uranium ran from 4% too small to 7% too large.", "The moments on uranium are the spins alone, without the orbital moment, which opposes the spin and is usually as large or larger. The real moments on uranium, and their order, may be quite different, and in many such metals they vanish.", "Uranium has no stable isotope, so this crystal is radioactive.", "DFT can miss strong correlation in the 5f bands of uranium, so the real states at the Fermi level may be quite different.", "r²SCAN can give a metal moments that are too large, or that the real one lacks, and can choose the wrong order."], "values": {"formation_energy_eV_per_atom": -0.701, "energy_above_hull_meV_per_atom": 36, "cohesive_energy_eV_per_atom": 6.52, "band_gap_eV": 0.0, "states_at_fermi_level_per_eV_per_atom": 0.45, "unenhanced_sommerfeld_coefficient_mJ_per_K2_per_mol_of_atoms": 1.07, "density_g_per_cm3": 9.15, "volume_Å3_per_atom": 10.05, "magnetic_order": "antiferromagnetic", "kind_of_order_is_decided_in_this_method": true, "net_moment_μB_per_formula_unit": 0.0, "formation_energy_with_spin_orbit_eV_per_atom": -0.719, "band_gap_with_spin_orbit_eV": 0.0, "states_at_fermi_level_with_spin_orbit_per_eV_per_atom": 0.51, "dimensions_of_bonding": 3, "is_polar": false, "nearest_neighbours_Å": {"B–B": 1.73, "V–B": 2.32, "U–B": 2.63}, "neighbours": {"U": "14 B at 2.63 to 2.76 Å, 4 V (1 at 3.03, 2 at 3.05 and 1 at 3.07 Å) and 5 U (2 at 3.55, 2 at 3.74 and 1 at 3.76 Å)", "V": "10 B (4 at 2.32, 2 at 2.33 and 4 at 2.34 Å), 1 V at 2.46 Å and 4 U (1 at 3.03, 2 at 3.05 and 1 at 3.07 Å)", "B1": "3 B (1 at 1.75, 1 at 1.79 and 1 at 1.83 Å), 2 V at 2.34 Å and 4 U (2 at 2.69 and 2 at 2.76 Å)", "B2": "3 B (1 at 1.73, 1 at 1.74 and 1 at 1.75 Å), 4 V (2 at 2.32 and 2 at 2.33 Å) and 2 U at 2.63 Å", "B3": "3 B (1 at 1.74, 1 at 1.77 and 1 at 1.82 Å), 2 V at 2.34 Å and 4 U (2 at 2.71 and 2 at 2.76 Å)", "B4": "3 B (1 at 1.79, 1 at 1.82 and 1 at 1.83 Å), 2 V at 2.32 Å and 4 U (2 at 2.73 and 2 at 2.74 Å)"}, "lowest_mixture_of_other_formulas": [{"formula": "V3B4", "space_group": "P-4m2", "share_of_atoms": 0.389, "formation_energy_eV_per_atom": -0.882, "structure_is_from": "our own calculations"}, {"formula": "UB2", "space_group": "P6/mmm", "share_of_atoms": 0.333, "formation_energy_eV_per_atom": -0.597, "structure_is_from": "the Materials Project"}, {"formula": "UB4", "space_group": "P4/mbm", "share_of_atoms": 0.278, "formation_energy_eV_per_atom": -0.564, "structure_is_from": "the Materials Project"}], "energy_above_that_mixture_meV_per_atom": -2}, "structure": {"cell": {"a": 5.919, "b": 11.467, "c": 3.554}, "sites": [["U", "4g", 0.1267, 0.1505, 0], ["V", "4g", 0.1268, 0.4151, 0], ["B", "4h", 0.026, 0.692, 0.5], ["B", "4h", 0.1151, 0.5465, 0.5], ["B", "4h", 0.1345, 0.9662, 0.5], ["B", "4h", 0.2166, 0.8131, 0.5]], "relaxed_in": "r²SCAN", "before_relaxation": {"source": "a calculated one from the Materials Project", "space_group": "Pbam", "cell": {"a": 5.912, "b": 11.439, "c": 3.549}, "sites": [["U", "4g", 0.125, 0.1511, 0], ["V", "4g", 0.1276, 0.4154, 0], ["B", "4h", 0.0278, 0.6926, 0.5], ["B", "4h", 0.1151, 0.5468, 0.5], ["B", "4h", 0.1339, 0.9669, 0.5], ["B", "4h", 0.2154, 0.8132, 0.5]]}}, "notes_on_the_results": {"notes": ["The formation energy is relative to α-U, bcc V and α-rhombohedral B.", "The crystal lies 36 meV per atom above another structure of this formula, one built by analogy with a form of ScVB₄, in space group P6/mmm. That structure has a formation energy of −0.737 eV per atom and 9.4 Å³ per atom, and is listed with 6 atoms in its primitive cell. On its own mesh of k-points, that structure's gap is zero in r²SCAN.", "The relaxed crystal is itself among the listed phases, one from the Materials Project, and the Materials Project or the COD lists a sample in its space group."]}, "run_times": {"relaxation_and_ground_state": ["r²SCAN single point (24 atoms, 48 k-points, spin-polarised): 48 s on 4 vCPUs (AMD EPYC).", "r²SCAN single point, 18 runs: from 13 s (24 atoms, 210 k-points, light settings) to 3.7 min (24 atoms, 210 k-points, spin-polarised, light settings) on 16 vCPUs (AMD EPYC), summing to 26 min.", "r²SCAN relaxation, 3 runs (spin-polarised): from 3.2 min (24 atoms, 160 k-points, 7 steps) to 4.9 min (48 atoms, 80 k-points, 6 steps) on 16 vCPUs (AMD EPYC), summing to 12 min.", "r²SCAN single point with band energies (48 atoms, 180 k-points, bands at 120 k-points, spin-polarised): 3.5 min on 16 vCPUs (AMD EPYC).", "r²SCAN single point with density of states (48 atoms, 60 k-points, 480-point k-mesh for the density of states, spin-polarised): 1.9 min on 16 vCPUs (AMD EPYC).", "r²SCAN+SOC single point with density of states (48 atoms, 60 k-points, 480-point k-mesh for the density of states): 44 min on 16 vCPUs (AMD EPYC).", "Together these used 23 vCPU-hours."]}}